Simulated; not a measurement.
{"property": "core-level binding energies and their shifts (XPS)", "surface": "bare monoclinic HfO₂(-111)", "species": "SiH2(NHtBu)2 (bis(tert-butylamino)silane), after a reaction on the surface. It is split into C4H12NSi (bonded to the surface's Hf and O) and C4H10N (bonded to the surface's Hf). Within the adsorbate 1 Si–N bond opened.", "structure_from": "r²SCAN+rVV10 in our DFT code relaxed it, after a search with a learned potential. That search was for the whole adsorbate and met this product on the way, so other products may lie lower, and the barrier to it wasn't calculated. In that functional it lies at -2.69 eV from the clean slab and the free adsorbate.", "series": ["Core levels of the products of the adsorption of the disubstituted silanes, SiH2X2, on bare monoclinic HfO₂(-111), changing the group X", "Core levels of the products of the adsorption of SiH2(NHtBu)2 on bare oxides, changing the oxide", "Core levels of the products of the adsorption of SiH2(NHtBu)2 on monoclinic HfO₂(-111), changing how the surface is ended"], "slab": "The slab was cut from the bulk crystal, with 3 trilayers, of which the lowest is held. Its back is bare and relaxed. Here its cell has 72 O, 36 Hf, Si, 22 H, 8 C and 2 N in all, on 1.31 nm², which makes 0.76 of the added species per nm².", "definition": "A binding energy is the energy that takes one electron out of that atom's core shell, with the other electrons relaxed and the nuclei held, as in the main line of an X-ray photoelectron spectrum (XPS). It counts from the clean face's vacuum level, with the substrate's own lines held where they are on the clean face, as spectra are aligned in practice. A measured spectrum counts from the sample's Fermi level, and so lies several eV lower, so it's the distances between the lines here, the substrate's included, that compare with one. A shift is this line less the other, so that a positive one is a higher binding energy. Its initial-state part is the change in the depth of the shell's Kohn–Sham level without a hole, and its final-state part is the rest, which is negative where the hole is better screened. Satellites, multiplets and vibrations are left out.", "method": "Plane-wave PAW DFT in VASP 6.6.1, in r²SCAN, HSE06 and PBEsol, all on that one structure, with a cutoff of 450 eV, real-space projectors, Gaussian smearing of 0.05 eV, the Γ point, and the Coulomb kernel cut off across the vacuum. The PAW files are O, Hf_sv_GW, Si_GW, H, C and N_GW. Each energy is the difference of two self-consistent total energies, with and without the hole (ΔSCF). The hole is spherical and has no spin, and the rest of the core is frozen. The runs have no spin. The electron leaves the slab. Our own classical correction turns the thin slab, with a hole in every cell, into a thick solid with one hole. It treats the hole as a charge in a layered dielectric (after Komsa and Pasquarello, Phys. Rev. Lett. 110, 095505, 2013), whose permittivity is the slab's own answer to a field in r²SCAN. With a hole the bands' fillings are held, with few or no empty bands, so VASP's warnings of too few bands and of their order are expected. The energy is minimised until a step gains under 3 meV, or for at most 16 steps (twice, if those still gain over 30), in PBEsol from the ground state's orbitals, and then in each other functional from the last one's. That aims at the state which grows out of the ground state, though where the hole pulls an empty level down, electrons can drift into it. Charges are Bader's, from critic2, and count the hole's own. They're only a rough guide to a shift, since a hole makes its atom's basin swell, and the border between two atoms of one element moves easily. So a species' gain of Bader electrons overstates what the hole draws from the slab, most of all where its atom is bonded to the surface. A bond here is a distance within about 0.4 Å of the sum of two covalent radii. For H that is 0.3 Å, so a line's fragment may be named without an H that bridges to the surface.", "scale": "The calculation gives only differences, so each functional is made to match one measured line of each element, which no shift depends on: Si 2p3/2 at 107.1 eV in SiH4 gas (our estimate from the 107.3 eV that Ozaki et al., 2016 give for Si 2p, which we take for the doublet's centre); N 1s at 405.52 eV in NH3 gas (as given by Jana and Herbert, 2023); C 1s at 290.84 eV in CH4 gas (as given by Wang and Chong, 2025); Hf 4f7/2 at 14.2 eV from the Fermi level in hafnium (as given by the X-Ray Data Booklet), with HSE06 made to match r²SCAN on HfCl4 gas instead; O 1s at 539.9 eV in H2O gas (as given by Ozaki et al., 2016). ", "known_errors": "Our lab check was on OH, water and small molecules on oxides, half of them on TiO₂. r²SCAN missed 14 measured shifts between two lines of one element in one sample by 0.30 eV on average, or 11% of their mean size (HSE06 by 0.31 eV and PBEsol by 0.29 eV), and by 1.1 at most, and had the right sign in 14 of the 14 of 0.2 eV or more. It missed 4 distances between lines of unlike elements by 0.34 eV on average, or 0.16% (HSE06 by 0.26 eV and PBEsol by 0.53 eV), and by 0.5 at most. That met our own marks. It had no case like this one, with such a species on this sort of substrate, so these values' errors may be larger. A transition metal's own line in a compound is less sure: r²SCAN missed 6 measured shifts of Ti, Cr, Fe and Co between gases by 0.45 eV on average, or 18% (HSE06 by 0.30 eV). The scale of Hf is set in a metallic crystal, and carries over to other materials less well. On such scales r²SCAN's binding energies of gases were off from measurements by -0.1 to +0.1 eV for Sn, -1.2 to -0.3 eV for Ti, -1.1 to -0.3 eV for Cr, +0.3 to +0.4 eV for Fe and +0.2 to +0.9 eV for Co (at most 0.3%), and no other element was tested. A distance between such a line and another element's has that error too, and shifts between like compounds should be surer. On the molecules by which we chose the PAW files, r²SCAN's shifts differed on average from those of all-electron PySCF, whose whole core relaxes, by 0.18 eV for Si (7%; 6 molecules; 0.11 eV in the final-state part alone), 0.04 eV for N (1%; 8 molecules; 0.02 eV in the final-state part alone), 0.05 eV for C (1%; 10 molecules; 0.03 eV in the final-state part alone), 0.04 eV for Hf (2%; 3 molecules; 0.25 eV in the final-state part alone) and 0.03 eV for O (2%; 8 molecules; 0.05 eV in the final-state part alone). In tests on a few insulators and semiconductors, a line moved by 0.03 eV on average and 0.16 at most with the holes twice as far apart, at the same coverage (21 holes, in PBEsol); by 0.03 eV on average and 0.10 at most with a thicker slab (9 holes, in PBEsol); by 0.01 eV on average and 0.08 at most with a finer k-mesh (15 holes, in PBEsol); by 0.03 eV on average and 0.13 at most with a cutoff of 600 eV and exact projectors (9 holes, in r²SCAN). Between our thin slabs of one compound, the distance of the substrate's own lines from each other varies by up to about 0.4 eV (0.7 in SrTiO₃). No shift of a surface species from a free molecule was checked against measurements, and such a one also has the error of the face's vacuum level. The lines are for this coverage, and include the field of the species in the other cells. In three PBEsol tests outside metals, a quarter of the coverage moved a line by 0.14 to 0.37 eV, or 14 to 27% of the species' change to the vacuum level. A line also depends on its structure: bonds 0.02 Å shorter moved one molecule's Hf 4f by 0.22 eV.", "substrate": {"about": "Its own lines are of a hole on one atom near the clean slab's middle, which is only 4 Å under its outermost atoms, moved by their initial-state shifts to the mean of that element's atoms there.", "binding_energy_eV": {"Hf 4f7/2": {"r²SCAN": 21.57, "HSE06": 21.54, "PBEsol": 21.24}, "O 1s": {"r²SCAN": 535.48, "HSE06": 535.48, "PBEsol": 535.65}}, "standard_deviation_of_those_atoms'_levels_in_r²SCAN_eV": {"Hf": 0.1, "O": 0.33}, "electronic_permittivity_in_the_slab's_middle_in_r²SCAN": 4.5, "change_of_the_vacuum_level_from_the_clean_face's_in_r²SCAN_eV": -1.04}, "lines": [{"line": "Si 2p3/2", "atom": "Si1", "which_is": "Si in C4H12NSi, bonded to 2 H and N, and to O of the surface", "atoms_like_it_with_itself": 1, "bond_lengths_ang": {"H": [1.48, 1.48], "N": [1.77], "surface O": [1.61]}, "height_over_the_clean_face's_outermost_heavy_atom_ang": 1.6, "binding_energy_eV": {"r²SCAN": 107.15, "HSE06": 107.21, "PBEsol": 107.04}, "shifts": [{"from": "free SiH2(NHtBu)2's Si bonded to 2 H and 2 N", "eV": {"r²SCAN": 0.88, "HSE06": 0.91, "PBEsol": 0.83}, "initial-state_part_in_r²SCAN_eV": 1.96, "final-state_part_in_r²SCAN_eV": -1.08}], "in_r²SCAN": {"bader_charge_without_and_with_the_hole_e": [2.88, 2.47], "species'_gain_of_bader_electrons_with_the_hole": 0.3, "correction_for_the_hole's_images_already_included_eV": 2.63}}, {"line": "N 1s", "atom": "N2", "which_is": "N in C4H10N, bonded to H and C, and to Hf of the surface", "atoms_like_it_with_itself": 1, "bond_lengths_ang": {"H": [1.02], "C": [1.47], "surface Hf": [2.09]}, "height_over_the_clean_face's_outermost_heavy_atom_ang": 0.8, "binding_energy_eV": {"r²SCAN": 402.14, "HSE06": 402.14, "PBEsol": 402.28}, "shifts": [{"from": "free SiH2(NHtBu)2's N bonded to H, C and Si", "eV": {"r²SCAN": -1.42, "HSE06": -1.42, "PBEsol": -1.38}, "initial-state_part_in_r²SCAN_eV": 0.29, "final-state_part_in_r²SCAN_eV": -1.71}], "in_r²SCAN": {"bader_charge_without_and_with_the_hole_e": [-1.32, -1.24], "species'_gain_of_bader_electrons_with_the_hole": 0.28, "correction_for_the_hole's_images_already_included_eV": 2.56}}, {"line": "C 1s", "atom": "C3", "which_is": "C in C4H10N, bonded to N and 3 C", "atoms_like_it_with_itself": 1, "bond_lengths_ang": {"N": [1.47], "C": [1.53, 1.53, 1.53]}, "height_over_the_clean_face's_outermost_heavy_atom_ang": 2.1, "binding_energy_eV": {"r²SCAN": 290.88, "HSE06": 290.95, "PBEsol": 290.99}, "shifts": [{"from": "free SiH2(NHtBu)2's C bonded to N and 3 C", "eV": {"r²SCAN": -0.52, "HSE06": -0.52, "PBEsol": -0.52}, "initial-state_part_in_r²SCAN_eV": 0.61, "final-state_part_in_r²SCAN_eV": -1.13}], "in_r²SCAN": {"bader_charge_without_and_with_the_hole_e": [0.45, -0.67], "species'_gain_of_bader_electrons_with_the_hole": 0.19, "correction_for_the_hole's_images_already_included_eV": 2.72}}, {"line": "N 1s", "atom": "N4", "which_is": "N in C4H12NSi, bonded to H, C and Si, and to Hf of the surface", "atoms_like_it_with_itself": 1, "bond_lengths_ang": {"H": [1.02], "C": [1.51], "Si": [1.77], "surface Hf": [2.48]}, "height_over_the_clean_face's_outermost_heavy_atom_ang": 1.6, "binding_energy_eV": {"r²SCAN": 404.58, "HSE06": 404.65, "PBEsol": 404.65}, "shifts": [{"from": "free SiH2(NHtBu)2's N bonded to H, C and Si", "eV": {"r²SCAN": 1.02, "HSE06": 1.1, "PBEsol": 0.98}, "initial-state_part_in_r²SCAN_eV": 2.25, "final-state_part_in_r²SCAN_eV": -1.23}], "in_r²SCAN": {"bader_charge_without_and_with_the_hole_e": [-1.56, -1.38], "species'_gain_of_bader_electrons_with_the_hole": 0.18, "correction_for_the_hole's_images_already_included_eV": 2.67}}, {"line": "C 1s", "atom": "C5", "which_is": "C in C4H12NSi, bonded to 3 H and C", "atoms_like_it_with_itself": 3, "bond_lengths_ang": {"H": [1.09, 1.09, 1.1], "C": [1.53]}, "height_over_the_clean_face's_outermost_heavy_atom_ang": 1.9, "binding_energy_eV": {"r²SCAN": 290.44, "HSE06": 290.47, "PBEsol": 290.39}, "shifts": [{"from": "free SiH2(NHtBu)2's C bonded to 3 H and C", "eV": {"r²SCAN": 0.27, "HSE06": 0.3, "PBEsol": 0.21}, "initial-state_part_in_r²SCAN_eV": 1.39, "final-state_part_in_r²SCAN_eV": -1.12}], "in_r²SCAN": {"bader_charge_without_and_with_the_hole_e": [-0.01, -1.1], "species'_gain_of_bader_electrons_with_the_hole": 0.11, "range_of_the_like_atoms'_initial-state_shifts_from_this_one_eV": [-0.3, 0.07], "correction_for_the_hole's_images_already_included_eV": 2.72}}, {"line": "C 1s", "atom": "C6", "which_is": "C in C4H12NSi, bonded to N and 3 C", "atoms_like_it_with_itself": 1, "bond_lengths_ang": {"N": [1.51], "C": [1.52, 1.53, 1.53]}, "height_over_the_clean_face's_outermost_heavy_atom_ang": 2.5, "binding_energy_eV": {"r²SCAN": 291.95, "HSE06": 292.04, "PBEsol": 292.02}, "shifts": [{"from": "free SiH2(NHtBu)2's C bonded to N and 3 C", "eV": {"r²SCAN": 0.55, "HSE06": 0.58, "PBEsol": 0.5}, "initial-state_part_in_r²SCAN_eV": 1.55, "final-state_part_in_r²SCAN_eV": -1.0}], "in_r²SCAN": {"bader_charge_without_and_with_the_hole_e": [0.37, -0.71], "species'_gain_of_bader_electrons_with_the_hole": 0.15, "correction_for_the_hole's_images_already_included_eV": 2.79}}, {"line": "C 1s", "atom": "C7", "which_is": "C in C4H10N, bonded to 3 H and C", "atoms_like_it_with_itself": 3, "bond_lengths_ang": {"H": [1.09, 1.09, 1.09], "C": [1.53]}, "height_over_the_clean_face's_outermost_heavy_atom_ang": 3.1, "binding_energy_eV": {"r²SCAN": 289.94, "HSE06": 289.96, "PBEsol": 289.96}, "shifts": [{"from": "free SiH2(NHtBu)2's C bonded to 3 H and C", "eV": {"r²SCAN": -0.22, "HSE06": -0.21, "PBEsol": -0.22}, "initial-state_part_in_r²SCAN_eV": 0.78, "final-state_part_in_r²SCAN_eV": -1.0}], "in_r²SCAN": {"bader_charge_without_and_with_the_hole_e": [0.0, -1.1], "species'_gain_of_bader_electrons_with_the_hole": 0.17, "range_of_the_like_atoms'_initial-state_shifts_from_this_one_eV": [-0.08, 0.0], "correction_for_the_hole's_images_already_included_eV": 2.83}}, {"line": "Hf 4f7/2", "atom": "Hf8", "which_is": "surface Hf bonded to 6 O, and to N of the species", "atoms_like_it_with_itself": 1, "bond_lengths_ang": {"O": [2.09, 2.15, 2.15, 2.16, 2.18, 2.38], "species N": [2.09]}, "height_over_the_clean_face's_outermost_heavy_atom_ang": -1.2, "binding_energy_eV": {"r²SCAN": 21.12, "HSE06": 21.08, "PBEsol": 20.81}, "shifts": [{"from": "the substrate's own line", "eV": {"r²SCAN": -0.44, "HSE06": -0.45, "PBEsol": -0.43}, "initial-state_part_in_r²SCAN_eV": -0.44, "final-state_part_in_r²SCAN_eV": 0.0}], "in_r²SCAN": {"bader_charge_without_and_with_the_hole_e": [2.6, 2.71], "correction_for_the_hole's_images_already_included_eV": 2.4}}, {"line": "Hf 4f7/2", "atom": "Hf9", "which_is": "surface Hf bonded to 6 O, and to N of the species", "atoms_like_it_with_itself": 1, "bond_lengths_ang": {"O": [2.03, 2.11, 2.12, 2.16, 2.2, 2.27], "species N": [2.48]}, "height_over_the_clean_face's_outermost_heavy_atom_ang": -0.9, "binding_energy_eV": {"r²SCAN": 21.84, "HSE06": 21.84, "PBEsol": 21.49}, "shifts": [{"from": "the substrate's own line", "eV": {"r²SCAN": 0.27, "HSE06": 0.31, "PBEsol": 0.25}, "initial-state_part_in_r²SCAN_eV": 0.26, "final-state_part_in_r²SCAN_eV": 0.01}], "in_r²SCAN": {"bader_charge_without_and_with_the_hole_e": [2.64, 2.75], "correction_for_the_hole's_images_already_included_eV": 2.39}}, {"line": "O 1s", "atom": "O10", "which_is": "surface O bonded to 2 Hf, and to Si of the species", "atoms_like_it_with_itself": 1, "bond_lengths_ang": {"Hf": [2.14, 2.27], "species Si": [1.61]}, "height_over_the_clean_face's_outermost_heavy_atom_ang": 0.1, "binding_energy_eV": {"r²SCAN": 536.62, "HSE06": 536.6, "PBEsol": 536.7}, "shifts": [{"from": "the substrate's own line", "eV": {"r²SCAN": 1.14, "HSE06": 1.12, "PBEsol": 1.04}, "initial-state_part_in_r²SCAN_eV": 0.43, "final-state_part_in_r²SCAN_eV": 0.71}], "in_r²SCAN": {"bader_charge_without_and_with_the_hole_e": [-1.51, -0.88], "correction_for_the_hole's_images_already_included_eV": 2.5}}], "agreement_of_the_functionals": {"shifts_whose_sign_they_agree_on": 10, "shifts_whose_sign_they_disagree_on": 0, "their_mean_span": "0.06 eV, or 9% of the shifts' mean size"}, "clean_face's_top_atoms'_binding_energies_in_r²SCAN_eV": ["O bonded to 2 Hf, 0.0 Å deep: 534.35", "Hf bonded to 6 O, 1.4 Å deep: 21.67", "O bonded to 3 Hf, 0.5 Å deep: 535.17", "Hf bonded to 7 O, 1.4 Å deep: 21.33", "O bonded to 4 Hf, 2.2 Å deep: 535.37", "O bonded to 3 Hf, 1.0 Å deep: 535.04", "O bonded to 3 Hf, 2.5 Å deep: 535.28"], "structure": {"about": "In Å, with z along the outward normal. The atoms with lines are numbered, and the rest of the species and the slab's nearest atoms follow.", "cell_ang": [[11.87, 0.0, 0.0], [-4.945, 11.033, 0.0], [0.0, 0.0, 24.0]], "atoms": ["Si1 0.00 0.00 0.00", "N2 1.77 -3.21 -0.78", "C3 2.37 -3.60 0.50", "N4 -1.25 1.25 0.00", "C5 -3.57 0.38 0.37", "C6 -2.43 1.21 0.95", "C7 1.27 -3.55 1.58", "Hf8 1.57 -3.83 -2.77", "Hf9 -1.14 1.33 -2.47", "O10 0.61 0.30 -1.46", "H 1.01 0.16 1.08", "H -0.66 -1.32 0.14", "C 3.49 -2.63 0.89", "C 2.92 -5.02 0.47", "H 3.87 -2.82 1.89", "H 4.35 -2.74 0.21", "H 3.14 -1.59 0.84", "H 0.46 -4.22 1.31", "H 1.66 -3.85 2.55", "H 0.87 -2.54 1.67", "H 3.15 -5.35 1.49", "H 3.85 -5.07 -0.11", "H 2.18 -5.71 0.04", "H 1.04 -2.53 -0.57", "C -1.98 0.61 2.29", "C -2.91 2.64 1.17", "H -3.99 0.89 -0.50", "H -3.25 -0.63 0.10", "H -4.37 0.30 1.10", "H -1.66 -0.43 2.18", "H -1.16 1.19 2.72", "H -2.81 0.63 3.00", "H -3.23 3.09 0.23", "H -2.11 3.26 1.60", "H -3.75 2.65 1.86", "H -0.80 2.16 0.13", "O -0.06 0.54 -3.99", "O -0.44 -4.40 -2.62", "O -2.85 1.39 -3.71", "O 0.29 2.90 -2.39", "Hf 1.68 -0.50 -3.13", "O 2.74 -2.29 -3.71", "O 1.92 -5.84 -3.47", "O 3.63 -4.35 -2.34", "O -2.18 3.18 -2.05", "O 0.35 -2.03 -2.84", "O -2.17 -0.60 -2.18", "O 1.13 -3.95 -5.10", "O 6.14 -3.27 -1.55", "O -5.20 1.61 -2.75", "Hf 4.60 -2.41 -2.45", "Hf -4.09 -0.20 -3.02", "O -5.11 4.11 -1.56", "Hf -0.93 4.71 -2.76", "O 3.46 -0.49 -2.05", "O 2.59 1.47 -3.52", "O -5.97 -0.70 -2.44", "Hf -4.04 3.31 -3.02", "Hf -1.62 -2.66 -2.79", "Hf 2.25 -5.76 -5.56"]}, "run_times": ["the ground state of a slab in VASP, in PBEsol and then r²SCAN and then HSE06, with its answer to a field (141 atoms): 3,021 s on 16 vCPUs (AMD EPYC).", "a core hole of a slab in VASP, in PBEsol and then r²SCAN and then HSE06, 10 runs (141 atoms): 1,790 to 4,110 s each on 16 vCPUs (AMD EPYC, Intel Xeon)."]}